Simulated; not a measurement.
{"formula": "PbSnV2O8", "space_group": "C2/m", "property": "relaxed structure and formation energy", "method": {"name": "r²SCAN", "program": "dft", "known_error": "On oxides and halides in our tests, it missed measured formation enthalpies by 0.07 eV per atom and volumes by 1% on average. Its competing phases and elements may have used any of our builds. Put on one zero, their energies agreed within 0.13 meV per atom in nine of ten, but about one magnetic run in fifty ended in another state."}, "notes": ["The values with spin–orbit coupling rest on a further run, with no atom moved. All the others leave it out. In our tests on four compounds of Pb, formation energies lay 0.12 eV per atom below measured enthalpies on average without the coupling, and 0.03 below with it.", "The hull is built from a list of measured and predicted phases of these elements, in the same method. Most of those were relaxed by a learned potential and then loosely by DFT, which in a few left the potential's cell as it was.", "In our tests the cohesive energies of 22 transition metals missed by 0.4 eV per atom on average, and a compound carries its elements' errors in proportion.", "Without spin–orbit coupling, which lowers free atoms of Tl, Pb, Bi and Po, the cohesive energy is too high.", "A label such as O1 counts that element's sites, in the structure's order.", "Through its 6 O, Pb shares edges with 2 Sn, and corners with 6 V. Through its 6 O, Sn shares edges with 2 Pb, and corners with 6 V. Through its 4 O, V shares corners with 3 Pb and 3 Sn.", "Our list of phases has no other structure of this formula, so none was compared.", "In our tests on thirteen oxides of pentavalent V, the gap in r²SCAN was from 13% narrower than the measured one to 30% wider, and more often wider."], "structure": {"cell": {"a": 8.655, "b": 5.725, "c": 7.328, "beta": 91.18}, "sites": [["Pb", "2a", 0, 0, 0], ["Sn", "2c", 0, 0, 0.5], ["V", "4i", 0.3656, 0, 0.7208], ["O", "4i", 0.2322, 0, 0.5496], ["O", "4i", 0.2869, 0, 0.923], ["O", "8j", 0.0225, 0.2438, 0.2957]], "relaxed_in": "r²SCAN", "before_relaxation": {"source": "a calculated one from the Open Quantum Materials Database", "space_group": "C2/m", "cell": {"a": 8.221, "b": 5.724, "c": 7.336, "beta": 93.71}, "sites": [["Pb", "2a", 0, 0, 0], ["Sn", "2c", 0, 0, 0.5], ["V", "4i", 0.3824, 0, 0.7233], ["O", "4i", 0.248, 0, 0.5342], ["O", "4i", 0.2991, 0, 0.9257], ["O", "8j", 0.0003, 0.2413, 0.2894]]}}, "values": {"formation_energy_eV_per_atom": -2.202, "energy_above_hull_meV_per_atom": 0, "cohesive_energy_eV_per_atom": 5.38, "band_gap_eV": 3.25, "gap_is_direct": false, "least_direct_gap_eV": 3.33, "density_g_per_cm3": 5.08, "volume_Å3_per_atom": 15.12, "magnetic_order": "none", "formation_energy_with_spin_orbit_eV_per_atom": -2.17, "band_gap_with_spin_orbit_eV": 3.22, "least_direct_gap_with_spin_orbit_eV": 3.3, "dimensions_of_bonding": 3, "is_polar": false, "nearest_neighbours_Å": {"V–O": 1.64, "Sn–O": 2.03, "Pb–O": 2.56}, "neighbours": {"Pb": "6 O (2 at 2.56 and 4 at 2.58 Å)", "Sn": "6 O (2 at 2.03 and 4 at 2.06 Å) [SnO₆ octahedron, angles 85 to 95°]", "V": "4 O (1 at 1.64, 1 at 1.69 and 2 at 1.76 Å) [VO₄ tetrahedron]", "O1": "1 V at 1.69 Å and 1 Sn at 2.03 Å (V–O–Sn 142°)", "O2": "1 V at 1.64 Å and 1 Pb at 2.56 Å (V–O–Pb 128°)", "O3": "1 V at 1.76 Å, 1 Sn at 2.06 Å (V–O–Sn 132°) and 1 Pb at 2.58 Å"}, "shortest_distances_of_other_pairs_Å": {"Sn–V": 3.5, "Pb–Sn": 3.66, "Pb–V": 3.69}, "lowest_mixture_of_other_formulas": [{"formula": "Pb2V2O7", "space_group": "P2_1/c", "share_of_atoms": 0.458, "formation_energy_eV_per_atom": -2.194, "structure_is_from": "the Materials Project"}, {"formula": "SnV2O7", "space_group": "Pa-3", "share_of_atoms": 0.417, "formation_energy_eV_per_atom": -2.296, "structure_is_from": "the Materials Project"}, {"formula": "SnO2", "space_group": "P4_2/mnm", "share_of_atoms": 0.125, "formation_energy_eV_per_atom": -1.869, "structure_is_from": "the Materials Project"}], "energy_above_that_mixture_meV_per_atom": -6}, "notes_on_the_results": {"notes": ["DFT reaches this structure both by itself and after a learned potential has taken the relaxation's first steps. No distortion of lower symmetry was looked for, except any that an order of spins or orbitals brings, so the crystal may be unstable against one.", "The formation energy is relative to fcc Pb, grey Sn, bcc V and O₂ molecules.", "The relaxed crystal is itself among the listed phases, one from OQMD.", "No moments survive from a start with parallel spins.", "The band gap is indirect, from a point near k = (0.31, 0.05, −0.48) to a point near k = (0, 0.67, 0). The least direct gap lies at a point near k = (0.01, 0.57, −0.5). Here k is in the reciprocal axes of the conventional cell."]}, "run_times": {"relaxation_and_ground_state": ["The learned potential PET-OMat, first guess at the structure, which DFT may not use (12 atoms): 9 s on 4 vCPUs (AMD EPYC).", "r²SCAN single point, 4 runs (12 atoms): from 8 s (45 k-points) to 18 s (245 k-points) on 4 vCPUs (Intel Xeon), summing to 58 s.", "r²SCAN relaxation, 3 runs (12 atoms): from 6 s (45 k-points, 2 steps) to 19 s (48 k-points, 8 steps) on 4 vCPUs (Intel Xeon), summing to 38 s.", "r²SCAN single point with band energies (12 atoms, 48 k-points, bands at 105 k-points): 8 s on 16 vCPUs (Intel Xeon).", "r²SCAN single point with band energies, 2 runs (12 atoms, 48 k-points): 9 s (bands at 34 k-points) and 13 s (bands at 45 k-points) on 4 vCPUs (Intel Xeon).", "r²SCAN+SOC single point with band energies (12 atoms, 45 k-points, bands at 13 k-points): 10 s on 16 vCPUs (Intel Xeon).", "Together these used 13 vCPU-minutes."]}}